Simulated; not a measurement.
{"material": "amorphous SiO₂/largely crystalline HfO₂ with an oxide layer of 75% P and 25% Li", "family": "dipole layers between amorphous silica and largely crystalline hafnia", "design": {"dopant": "Li", "codopant": "P", "share": 75}, "added_cations_1e14_per_cm2": {"Li": 1.81, "P": 5.44}, "method": "Learned potentials made this structure. NEP89 quenched the two films, and PET-MAD relaxed them, and then, with every mass set to 25 u, melted the middle of the stack at 5000 K, held it at 3200 K for 4.5 ps, cooled it to 1400 K in 9 ps and then to 100 K, and relaxed it. r²SCAN at 500 eV (PAW, Γ point, dipole correction) then relaxed it for up to 12 steps, towards 0.12 eV/Å. Atoms tagged 0 stayed where the potentials put them, and those tagged 2 moved as one body. The undoped stacks' and crystalline oxides' values were calculated beforehand in the DFT code, with the same PAW files. A threshold shift is the vacuum step of a blank, which is the same stack with a layer of HfO₂, less this stack's. In trials with P alone, no chain of bonds joined the silica to the hafnia in 3 of 16 cells. The shift of such a cell is that of two separate faces with the oxide between them, and not of a bonded gate stack.", "check_against_measurements": "This method missed its check: for six elements, differences between mean shifts were 0.32 V off, where 0.25 was allowed and predicting no change gives 0.44. That supports a large change's direction, and not its size. The other quantities are unchecked. No measured shift was compared for Li. No measured shift was compared for P.", "limits": "There is no silicon channel, gate metal or fixed charge, and the layer was put at the interface by hand. The potentials have no explicit long-range electrostatics. PET-MAD's energies favour large dipoles more than r²SCAN's do, so it probably exaggerates differences between layers. The slab's free faces can set its gap. The melt's height is fixed by an assumed volume for each oxide, which the added thickness mostly repeats.", "note": "This is one small glass. Its step scatters from glass to glass by 0.6 to 1.2 V, depending on the layer, so only the mean of many is a prediction. A state's shares are as the DFT code divides it among the atoms, and another division would give other shares.", "zero_of_the_shifts": "The blank only adds HfO₂ to HfO₂, which should shift nothing, yet its vacuum step lies 0.26 ± 0.05 V from that of the stack with no layer, for an unknown cause. So the zero of these shifts is unsure by about that much, and those from the blank were mostly more negative than the measured ones.", "threshold_shift_of_all_cells_V": {"mean": -0.681, "standard_error": 0.123, "cells": 127, "mean_from_the_stack_with_no_layer": -0.417}, "r2SCAN": {"vacuum_step_hafnia_less_silica_eV": 1.628, "slab_gap_eV": 2.89, "highest_filled_state_shares": {"O": 0.96, "Si": 0.0, "Hf": 0.04, "P": 0.0, "Li": 0.0}, "lowest_empty_state_shares": {"O": 0.71, "Si": 0.26, "Hf": 0.0, "P": 0.0, "Li": 0.03}, "threshold_shift_V": -3.551, "largest_force_left_eV_per_angstrom": 0.073, "dopants": {"Li": {"effective_coordination_number": 3.36, "oxygen_bond_angstrom": 1.993, "share_of_its_oxygens_on_Si": 0.57, "share_of_its_oxygens_on_Hf": 0.43}, "P": {"effective_coordination_number": 3.92, "oxygen_bond_angstrom": 1.533, "share_of_its_oxygens_on_Si": 0.0, "share_of_its_oxygens_on_Hf": 0.86}}, "Si_O_Si_bridges": 47, "oxygens_on_one_Si": 2, "O_O_bonds": 0}, "structure_from_the_learned_potentials": {"cell_angstrom": [10.5, 10.5, 30.0], "elements": "O O O O O Si O Si O O O O Si O Si O Si O Si O O O O Si O Si Si Si O Si O O O Si O Si Si O Si Si O O Si O O Si O Si O O O O O O O Si Si O O O O Si O O O O O O Si O O Si O O O O Hf O Hf Hf Hf Hf O O O O O O O Hf O O O O O O Hf O Hf Hf O O O O O O Hf O O O O Hf O Hf O O O Hf O Hf O O O O Hf O O O O O Hf Hf Hf O O Hf Hf O O Hf O Hf Hf Hf O O O P O O O Li O O P O O O O P O O P O Li P O P", "tags": "111010001010100110011111111010010001111111010010001100111010000001000010112111222221212221211121221211112122112121212222221122122212111112112112111111111111111111111111", "positions_angstrom": [[3.925, 2.062, 10.223], [2.932, 7.673, 10.058], [5.98, 5.792, 11.742], [7.817, 4.798, 8.193], [0.186, 4.145, 12.255], [1.522, 1.25, 6.443], [5.402, 3.393, 7.936], [4.64, 0.647, 6.574], [6.204, 10.16, 13.236], [2.52, 8.545, 5.623], [4.277, 4.924, 9.914], [1.077, 5.396, 6.923], [4.354, 0.623, 9.611], [9.558, 6.74, 8.155], [8.636, 4.002, 7.037], [9.544, 0.935, 9.594], [3.214, 7.698, 11.717], [3.071, 0.876, 6.329], [10.462, 2.067, 8.796], [4.457, 8.642, 12.071], [1.996, 8.354, 12.475], [7.639, 6.754, 10.035], [4.057, 0.891, 12.578], [9.93, 5.381, 11.591], [10.394, 1.431, 12.017], [0.428, 8.193, 12.137], [5.031, 10.16, 12.167], [1.106, 8.886, 6.34], [7.334, 5.796, 18.648], [4.436, 5.568, 5.941], [0.708, 10.421, 5.88], [0.728, 2.866, 9.988], [4.964, 9.688, 5.94], [10.241, 6.297, 6.735], [1.336, 2.779, 5.837], [7.648, 9.454, 13.043], [4.573, 5.072, 11.551], [8.363, 10.344, 11.891], [3.695, 2.285, 11.846], [9.698, 0.278, 11.114], [3.476, 6.143, 12.075], [9.537, 4.935, 10.083], [2.011, 4.146, 6.469], [0.073, 9.392, 11.073], [1.316, 8.785, 7.967], [4.153, 4.334, 8.421], [2.184, 2.609, 12.2], [5.995, 3.208, 6.412], [0.04, 7.7, 5.957], [4.352, 5.691, 7.562], [0.288, 6.741, 11.409], [0.868, 7.885, 16.435], [7.597, 3.036, 6.306], [9.241, 5.176, 6.068], [2.995, 10.216, 9.509], [0.71, 2.76, 11.61], [7.367, 6.587, 11.663], [9.753, 3.099, 7.778], [7.327, 8.002, 12.385], [5.626, 4.54, 5.547], [3.855, 8.33, 7.862], [4.02, 8.399, 6.232], [4.667, 7.1, 5.496], [5.421, 1.825, 5.808], [1.115, 1.322, 7.988], [5.436, 10.452, 10.601], [2.792, 3.655, 7.823], [5.012, 0.698, 8.158], [2.661, 8.774, 8.884], [3.067, 4.83, 5.427], [4.513, 3.63, 12.229], [8.626, 5.834, 9.123], [6.741, 4.116, 15.013], [10.228, 10.47, 18.668], [2.127, 2.028, 24.571], [9.098, 3.58, 14.548], [3.941, 4.812, 20.406], [5.684, 5.755, 20.916], [7.377, 8.426, 24.144], [2.125, 5.84, 23.049], [0.377, 8.427, 24.147], [0.377, 3.176, 24.146], [7.377, 6.953, 22.756], [7.516, 0.754, 18.034], [0.376, 9.678, 22.562], [9.121, 5.602, 20.86], [0.377, 1.704, 22.757], [5.628, 7.281, 24.57], [0.377, 4.427, 22.564], [1.6, 3.792, 17.719], [9.125, 9.72, 24.518], [6.95, 9.124, 19.595], [1.529, 8.297, 19.523], [3.61, 6.965, 18.247], [9.126, 2.028, 24.57], [9.166, 0.38, 20.93], [3.877, 8.426, 24.147], [7.376, 1.703, 22.756], [7.836, 0.059, 16.275], [5.626, 5.839, 23.048], [2.653, 3.355, 19.534], [2.064, 0.533, 20.839], [8.535, 8.467, 17.064], [7.616, 2.805, 19.87], [2.126, 7.279, 24.573], [8.578, 4.14, 16.931], [5.626, 0.59, 23.046], [9.126, 7.279, 24.572], [0.628, 5.305, 18.654], [2.228, 5.85, 20.944], [3.874, 4.426, 22.565], [0.45, 6.41, 20.191], [7.376, 9.677, 22.56], [2.298, 8.497, 17.62], [3.875, 9.676, 22.563], [5.505, 0.59, 20.83], [2.124, 9.721, 24.521], [2.126, 0.591, 23.047], [0.377, 6.954, 22.757], [9.127, 0.591, 23.045], [5.626, 2.03, 24.571], [5.626, 4.471, 24.523], [4.495, 0.647, 16.205], [2.87, 5.162, 16.758], [7.376, 3.175, 24.147], [3.877, 1.704, 22.757], [0.45, 4.259, 16.038], [3.876, 6.952, 22.76], [7.374, 4.426, 22.563], [2.124, 4.47, 24.523], [7.41, 0.766, 19.99], [9.127, 5.84, 23.048], [7.376, 4.628, 20.445], [9.235, 5.981, 15.387], [0.477, 2.096, 17.677], [9.708, 7.933, 15.449], [6.565, 4.522, 17.008], [9.126, 4.469, 24.52], [9.634, 8.055, 20.021], [8.039, 7.769, 18.862], [5.627, 9.721, 24.52], [0.398, 9.817, 20.437], [3.788, 1.718, 20.389], [3.877, 3.175, 24.148], [5.574, 2.78, 16.926], [3.641, 8.778, 15.938], [4.284, 9.447, 18.146], [7.571, 3.008, 14.304], [10.173, 8.164, 13.519], [5.26, 6.024, 16.424], [4.323, 1.413, 18.528], [5.116, 9.278, 19.944], [8.546, 5.73, 12.349], [5.03, 3.205, 20.678], [4.679, 9.606, 16.674], [8.255, 9.352, 14.537], [3.046, 2.596, 16.72], [6.124, 9.344, 16.339], [1.753, 10.464, 17.289], [4.325, 1.93, 17.107], [9.944, 0.254, 16.241], [7.545, 1.71, 15.172], [9.5, 4.499, 15.763], [4.766, 4.81, 18.42], [4.579, 6.902, 9.049], [4.086, 5.796, 17.396], [7.334, 2.803, 12.876], [0.366, 0.6, 17.429]]}, "structure_after_r2SCAN": {"cell_angstrom": [10.5, 10.5, 30.0], "elements": "O O O O O Si O Si O O O O Si O Si O Si O Si O O O O Si O Si Si Si O Si O O O Si O Si Si O Si Si O O Si O O Si O Si O O O O O O O Si Si O O O O Si O O O O O O Si O O Si O O O O Hf O Hf Hf Hf Hf O O O O O O O Hf O O O O O O Hf O Hf Hf O O O O O O Hf O O O O Hf O Hf O O O Hf O Hf O O O O Hf O O O O O Hf Hf Hf O O Hf Hf O O Hf O Hf Hf Hf O O O P O O O Li O O P O O O O P O O P O Li P O P", "tags": "111010001010100110011111111010010001111111010010001100111010000001000010112111222221212221211121221211112122112121212222221122122212111112112112111111111111111111111111", "positions_angstrom": [[3.877, 2.081, 10.19], [2.892, 7.68, 10.058], [5.915, 5.845, 11.704], [7.817, 4.798, 8.193], [0.152, 4.187, 12.254], [1.522, 1.25, 6.443], [5.402, 3.393, 7.936], [4.64, 0.647, 6.574], [6.131, 10.23, 13.155], [2.52, 8.545, 5.623], [4.255, 4.935, 9.905], [1.077, 5.396, 6.923], [4.318, 0.64, 9.596], [9.558, 6.74, 8.155], [8.636, 4.002, 7.037], [9.528, 0.937, 9.546], [3.145, 7.695, 11.731], [3.071, 0.876, 6.329], [10.462, 2.067, 8.796], [4.395, 8.636, 12.053], [1.936, 8.369, 12.483], [7.615, 6.753, 10.007], [3.951, 0.881, 12.515], [9.89, 5.426, 11.605], [10.278, 1.483, 11.988], [0.362, 8.255, 12.153], [4.941, 10.159, 12.131], [1.106, 8.886, 6.34], [6.954, 6.092, 18.462], [4.436, 5.568, 5.941], [0.708, 10.421, 5.88], [0.696, 2.885, 9.984], [4.964, 9.688, 5.94], [10.241, 6.297, 6.735], [1.336, 2.779, 5.837], [7.568, 9.524, 12.962], [4.528, 5.084, 11.556], [8.278, 10.364, 11.77], [3.621, 2.295, 11.818], [9.648, 0.302, 11.075], [3.399, 6.134, 12.049], [9.541, 4.959, 10.088], [2.011, 4.146, 6.469], [0.063, 9.445, 11.055], [1.316, 8.785, 7.967], [4.153, 4.334, 8.421], [2.112, 2.597, 12.169], [5.995, 3.208, 6.412], [0.04, 7.7, 5.957], [4.352, 5.691, 7.562], [0.227, 6.797, 11.422], [0.624, 8.123, 16.395], [7.597, 3.036, 6.306], [9.241, 5.176, 6.068], [2.965, 10.232, 9.472], [0.637, 2.79, 11.612], [7.316, 6.624, 11.641], [9.753, 3.099, 7.778], [7.258, 8.056, 12.323], [5.626, 4.54, 5.547], [3.855, 8.33, 7.862], [4.02, 8.399, 6.232], [4.667, 7.1, 5.496], [5.421, 1.825, 5.808], [1.115, 1.322, 7.988], [5.378, 10.437, 10.574], [2.792, 3.655, 7.823], [5.012, 0.698, 8.158], [2.661, 8.774, 8.884], [3.067, 4.83, 5.427], [4.43, 3.638, 12.209], [8.626, 5.834, 9.123], [6.457, 4.353, 14.856], [9.924, 10.87, 18.515], [1.687, 2.409, 24.401], [8.828, 3.849, 14.428], [3.531, 5.182, 20.252], [5.258, 6.136, 20.73], [6.937, 8.806, 23.974], [1.685, 6.22, 22.879], [-0.064, 8.807, 23.977], [-0.063, 3.556, 23.976], [6.937, 7.333, 22.586], [7.228, 1.06, 17.871], [-0.064, 10.058, 22.392], [8.662, 5.985, 20.666], [-0.063, 2.085, 22.586], [5.188, 7.661, 24.4], [-0.063, 4.808, 22.394], [1.282, 4.142, 17.563], [8.684, 10.1, 24.348], [6.586, 9.455, 19.429], [1.173, 8.633, 19.39], [3.387, 7.255, 18.166], [8.686, 2.409, 24.4], [8.754, 0.751, 20.746], [3.437, 8.806, 23.977], [6.936, 2.084, 22.586], [7.576, 0.322, 16.163], [5.186, 6.22, 22.878], [2.266, 3.712, 19.354], [1.645, 0.907, 20.669], [8.24, 8.75, 16.981], [7.142, 3.159, 19.639], [1.686, 7.66, 24.402], [8.284, 4.384, 16.81], [5.186, 0.971, 22.876], [8.686, 7.659, 24.402], [0.252, 5.632, 18.497], [1.808, 6.202, 20.778], [3.434, 4.806, 22.395], [0.038, 6.734, 20.036], [6.936, 10.057, 22.39], [2.04, 8.794, 17.568], [3.434, 10.056, 22.393], [5.095, 0.943, 20.65], [1.684, 10.101, 24.35], [1.686, 0.971, 22.877], [-0.063, 7.334, 22.587], [8.686, 0.971, 22.875], [5.186, 2.41, 24.401], [5.186, 4.852, 24.352], [4.122, 0.951, 16.033], [2.541, 5.549, 16.634], [6.936, 3.556, 23.977], [3.437, 2.084, 22.587], [0.157, 4.619, 15.861], [3.436, 7.333, 22.59], [6.934, 4.807, 22.393], [1.683, 4.851, 24.353], [7.01, 1.117, 19.825], [8.687, 6.22, 22.878], [6.929, 4.964, 20.291], [8.868, 6.262, 15.288], [0.216, 2.416, 17.411], [9.471, 8.165, 15.437], [6.257, 4.768, 16.888], [8.686, 4.849, 24.35], [9.265, 8.418, 19.859], [7.656, 8.063, 18.764], [5.187, 10.102, 24.35], [-0.005, 10.176, 20.288], [3.387, 2.066, 20.236], [3.436, 3.556, 23.978], [5.282, 3.022, 16.772], [3.352, 9.054, 15.782], [4.017, 9.763, 17.98], [7.318, 3.257, 14.17], [10.042, 8.3, 13.483], [4.966, 6.284, 16.277], [3.918, 1.735, 18.364], [4.775, 9.623, 19.841], [8.49, 5.769, 12.323], [4.609, 3.571, 20.545], [4.369, 9.919, 16.496], [8.13, 9.532, 14.457], [2.754, 2.974, 16.514], [5.818, 9.694, 16.128], [1.476, 10.743, 17.166], [3.984, 2.239, 16.942], [9.693, 0.5, 16.077], [7.288, 1.952, 15.01], [9.188, 4.784, 15.645], [4.437, 5.049, 18.253], [4.562, 6.891, 9.096], [3.801, 6.088, 17.268], [7.137, 3.058, 12.727], [0.1, 0.908, 17.258]]}, "run_times": ["melt and quench of 2 cells with the learned potential PET-MAD, 64 runs (168 atoms): 2,181 to 4,657 s each on 4 vCPUs (AMD EPYC, Intel Xeon).", "r²SCAN relaxation, 128 runs (168 atoms): 106 to 568 s each on 16 vCPUs (AMD EPYC, Intel Xeon).", "HSE06 single point, 4 runs (168 atoms): 390 to 736 s each on 16 vCPUs (AMD EPYC, Intel Xeon)."]}